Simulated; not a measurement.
{"formula": "Pu2NiSb4", "space_group": "P-4m2", "property": "magnetic ground state among collinear orders", "method": {"name": "r²SCAN+rVV10", "program": "dft", "known_error": "On compounds of Ce, Yb and the actinides in our tests, it told rightly whether a magnet has a net moment or is an antiferromagnet in 29 of 41, and gave moments to 30 of 43 that have no magnetic order."}, "notes": ["The moments are spins alone, and a site's is that within a sphere whose radius is about 0.4 of its atom's shortest bond.", "The values with spin–orbit coupling rest on a further run, with no atom moved and the spins started along c. All the others leave it out. A small change in an actinide's spin doesn't show that the coupling matters little.", "A partly filled 5f shell has several states in r²SCAN, and a calculation can end in one that is up to 0.1 eV per atom above the lowest, with another gap and another ranking of the magnetic orders. In our tests, r²SCAN's volumes for metals with moments on plutonium ran from 6% too small to 10% too large.", "The moments on plutonium are the spins alone, without the orbital moment, which opposes the spin and is usually as large or larger. The real moments on plutonium, and their order, may be quite different, and in many such metals they vanish. With five 5f electrons plutonium's real moment is about 1 μB at most, and with six it is zero, so a larger spin here doesn't mean a larger real moment.", "The fillings of the 5f orbitals in these states weren't compared, so some of the difference between them may not be a coupling of the spins.", "DFT can miss strong correlation in the 5f bands of plutonium, so the real states at the Fermi level may be quite different.", "r²SCAN+rVV10 can give a metal moments that are too large, or that the real one lacks, and can choose the wrong order."], "caution": "Some of these results are doubtful; see the notes after them.", "values": {"magnetic_order": "antiferromagnetic", "kind_of_order_is_decided_in_this_method": true, "net_moment_μB_per_formula_unit": 0.0, "site_moments_μB": {"Pu": [4.84, -4.84]}, "with_spin_orbit": {"sizes_of_spin_moments_μB": {"Pu": 4.6}}, "without_it_on_the_same_k_points": {"sizes_of_spin_moments_μB": {"Pu": 4.84}}, "list_of_orders": [{"order": "the ground state's order (spins opposed in all of the Pu–Pu pairs at 4.32 Å, half at 5.26 Å and half at 5.87 Å)", "energy_meV_per_magnetic_atom": -85}, {"order": "spins opposed in half of the Pu–Pu pairs at 4.32 Å, half at 5.26 Å and half at 5.87 Å", "energy_meV_per_magnetic_atom": -65}, {"order": "spins opposed in none of the Pu–Pu pairs at 4.32 Å, all at 5.26 Å and all at 5.87 Å", "energy_meV_per_magnetic_atom": -25}, {"order": "spins opposed in none of the Pu–Pu pairs at 4.32 Å, none at 5.26 Å and all at 5.87 Å", "energy_meV_per_magnetic_atom": -15.7}, {"order": "parallel spins", "energy_meV_per_magnetic_atom": 0}]}, "structure": {"cell": {"a": 4.32, "c": 9.26}, "sites": [["Pu", "2g", 0, 0.5, 0.2293], ["Ni", "1a", 0, 0, 0], ["Sb", "1c", 0.5, 0.5, 0.5], ["Sb", "1d", 0, 0, 0.5], ["Sb", "2g", 0, 0.5, 0.8631]], "relaxed_in": "r²SCAN+rVV10", "starting_structure": "a guess, made by putting other elements into another crystal's structure, and relaxing or resizing it with learned potentials"}, "ground_state": {"method": "r²SCAN+rVV10", "program": "dft", "energy_above_hull_meV_per_atom": 0}, "notes_on_the_results": {"notes": ["By their coarse meshes of k-points, the list's energies can be several meV off.", "Spins are opposed in all of the Pu–Pu pairs at 4.32 Å and in half at 5.23 Å. The spins form alternating (110) layers, 3.1 Å apart.", "This is the lowest state found from seven collinear starts. The list's distances and energies, per Pu, are from rougher runs with fewer k-points, on the structure relaxed from parallel spins. With the two compared states relaxed and with the full k-points, this state lies 83 meV per Pu below parallel spins. The list leaves out further states, from −1.3 up.", "Spin–orbit coupling takes the ground state's density of states at the Fermi level from 0.52 to 0.72 per eV per atom. So large a change may come from a sharp peak, and is then unreliable."]}}